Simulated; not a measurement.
{"material": "amorphous Si₀.₆Ca₀.₄O₁.₁₆N₀.₂₉ on SiGe", "family": "amorphous insulators on silicon, germanium and other cubic channels", "design": {"channel": "SiGe", "host": "Si", "guest": "Ca", "share": 0.4, "nitrogen": 0.2}, "what": "one periodic stack of amorphous Si₀.₆Ca₀.₄O₁.₁₆N₀.₂₉ and SiGe(001), with two interfaces", "formula": "Ca22Ge44N18O77Si77", "method": "A stack is periodic, with two abrupt interfaces on SiGe(001), and has no native oxide, interlayer, hydrogen or fixed charge. The insulator has just enough extra anions to take the electrons of the faces' cut bonds. The channel is an unstrained, ordered cell of eight atoms, and not a random alloy. The insulator was melted and quenched between the faces by the learned potential PET-MAD, with every mass set to 25 u, under restraints that keep the channel whole, its back bonds free of anions, the anions apart and the film unpolarised. Then r²SCAN relaxed it for up to about eight steps at one k-point, with the channel's inner planes held, and lined up the two sides by the potentials at their atoms. The insulator's edges are medians over 6 cells of the glass alone, which PET-MAD quenched and r²SCAN relaxed. They are from PBE0 with 1/ε∞ of exact exchange, in one snapshot of PET-MAD's zero-point and 300 K vibrations. The channel's edges are HSE06's at r²SCAN's lattice, with the valence edge raised as spin–orbit coupling raises r²SCAN's. The code is our DFT code, but for the channel's lattice and spin–orbit shift and the glass's ε∞, which are VASP's.", "check_against_measurements": {"summary": "This method failed its check, against internal photoemission from one group on 12 channels and photoemission from seven groups on silicon. Between channels, a change in the insulator's conduction edge over the channel's valence edge was 0.68 eV off (root mean square), where 0.5 was allowed and predicting no change gives 0.70. A change of insulator was 0.69 eV off for electrons, against 0.64, and 0.87 for holes, against 0.92. Without silica, both were about twice as far off as predicting no change. Against internal photoemission, the conduction edges of insulators other than silica lay 0.5 eV too low on silicon, on average, and 0.5 eV too high on germanium. Barriers for holes were 0.7 eV too high on average, and Al₂O₃'s and HfO₂'s on silicon 0.9 to 2.3 eV too high. Nine of the alloy channels weren't compared, SiGe among them. The channel's gap, which the barrier for electrons subtracts, is unchecked, as are the density, the permittivity and the bonds.", "properties": {}}, "caveats": ["The potential feels no long-range field, and it sets where the ions near the interface end up, and so the interface's dipole. Melting eight pairs again in r²SCAN moved their mean barriers by up to 0.7 eV, and the standard errors leave that out.", "A stack has a gap if r²SCAN gives it over 0.3 eV at its one k-point. The others are averaged in, and the mean is unsound if they are the majority.", "By our own rule, a cell is partly crystallised if its cations' strongest Bragg peak is over half a perfect crystal's. Glassy ones have 0.15 to 0.4 of it, and some lie between.", "The hybrid's gaps of these glasses can miss those of real films by about 2 eV either way. Silica's is 9.9 eV against a measured 8.9 (Afanas'ev and Stesmans, 2000)."], "this_stack": {"electron_barrier_ev": null, "hole_barrier_ev": null, "r2scan_gap_at_one_k_point_ev": 0.063}, "mean_of_all_stacks": {"electron_barrier_ev": null, "hole_barrier_ev": null, "percent_with_a_gap": 30.0}, "partly_crystallised": false, "strongest_bragg_peak_of_the_cations": 0.146, "mean_atom_of_the_channel_faces": {"bonds_to_insulator_anions": 1.688, "bonds_to_insulator_cations": 0.125, "bonds_along_the_face": 0.25, "share_with_under_four_bonds": 0.062}, "largest_force_left_ev_angstrom": 0.141, "quench_ps": 13.8, "structure_from_learned_potential": {"lattice_angstrom": [[11.106, 0.0, 0.0], [0.0, 11.106, 0.0], [0.0, 0.0, 34.251]], "sites_fractional": [["Si", 0.0114, 0.987, 0.404], ["Ge", 0.2952, 0.2954, 0.4088], ["Si", 0.9894, 0.4791, 0.4131], ["Ge", 0.2901, 0.8182, 0.3993], ["Si", 0.469, 0.9534, 0.4035], ["Ge", 0.7662, 0.2843, 0.4045], ["Si", 0.5125, 0.5071, 0.3975], ["Ge", 0.7059, 0.7242, 0.4088], ["Si", 0.1252, 0.3788, 0.3689], ["Ge", 0.387, 0.1279, 0.3698], ["Si", 0.1247, 0.8791, 0.3583], ["Ge", 0.3737, 0.6345, 0.3653], ["Si", 0.6312, 0.3832, 0.359], ["Ge", 0.8805, 0.1252, 0.3693], ["Si", 0.6139, 0.8659, 0.3628], ["Ge", 0.8823, 0.626, 0.3717], ["Si", 0.0065, 0.2489, 0.3269], ["Ge", 0.2536, 0.0122, 0.3239], ["Si", 0.0007, 0.7454, 0.3249], ["Ge", 0.2441, 0.5036, 0.3259], ["Si", 0.5064, 0.2484, 0.3247], ["Ge", 0.7477, 0.0013, 0.3269], ["Si", 0.4989, 0.7465, 0.322], ["Ge", 0.7587, 0.5118, 0.3238], ["Si", 0.1223, 0.125, 0.2837], ["Ge", 0.3778, 0.375, 0.2837], ["Si", 0.1223, 0.625, 0.2837], ["Ge", 0.3778, 0.875, 0.2837], ["Si", 0.6223, 0.125, 0.2837], ["Ge", 0.8778, 0.375, 0.2837], ["Si", 0.6223, 0.625, 0.2837], ["Ge", 0.8778, 0.875, 0.2837], ["Si", 0.0027, 0.0, 0.2432], ["Ge", 0.2472, 0.25, 0.2432], ["Si", 0.0027, 0.5, 0.2432], ["Ge", 0.2472, 0.75, 0.2432], ["Si", 0.5027, 0.0, 0.2432], ["Ge", 0.7472, 0.25, 0.2432], ["Si", 0.5027, 0.5, 0.2432], ["Ge", 0.7472, 0.75, 0.2432], ["Si", 0.1223, 0.375, 0.2027], ["Ge", 0.3778, 0.125, 0.2027], ["Si", 0.1223, 0.875, 0.2027], ["Ge", 0.3778, 0.625, 0.2027], ["Si", 0.6223, 0.375, 0.2027], ["Ge", 0.8778, 0.125, 0.2027], ["Si", 0.6223, 0.875, 0.2027], ["Ge", 0.8778, 0.625, 0.2027], ["Si", 0.0027, 0.25, 0.1621], ["Ge", 0.2472, 0.0, 0.1621], ["Si", 0.0027, 0.75, 0.1621], ["Ge", 0.2472, 0.5, 0.1621], ["Si", 0.5027, 0.25, 0.1621], ["Ge", 0.7472, 0.0, 0.1621], ["Si", 0.5027, 0.75, 0.1621], ["Ge", 0.7472, 0.5, 0.1621], ["Si", 0.1223, 0.125, 0.1216], ["Ge", 0.3778, 0.375, 0.1216], ["Si", 0.1223, 0.625, 0.1216], ["Ge", 0.3778, 0.875, 0.1216], ["Si", 0.6223, 0.125, 0.1216], ["Ge", 0.8778, 0.375, 0.1216], ["Si", 0.6223, 0.625, 0.1216], ["Ge", 0.8778, 0.875, 0.1216], ["Si", 0.0015, 0.004, 0.0783], ["Ge", 0.2445, 0.2515, 0.0796], ["Si", 0.0075, 0.5062, 0.0795], ["Ge", 0.2475, 0.7431, 0.0807], ["Si", 0.5007, 0.0028, 0.0832], ["Ge", 0.7533, 0.2441, 0.0805], ["Si", 0.5037, 0.5036, 0.0821], ["Ge", 0.7427, 0.7566, 0.0794], ["Si", 0.1396, 0.3922, 0.0375], ["Ge", 0.3795, 0.1226, 0.0424], ["Si", 0.1306, 0.8763, 0.0411], ["Ge", 0.3825, 0.621, 0.0391], ["Si", 0.6196, 0.372, 0.0441], ["Ge", 0.8817, 0.1341, 0.0331], ["Si", 0.6107, 0.8852, 0.0396], ["Ge", 0.8878, 0.6463, 0.0399], ["Si", 0.9907, 0.302, 0.999], ["Ge", 0.2926, 0.9616, 0.0018], ["Si", 0.0153, 0.7676, 0.9951], ["Ge", 0.3179, 0.4615, 0.9897], ["Si", 0.5024, 0.2485, 0.0026], ["Ge", 0.7048, 0.0349, 0.9963], ["Si", 0.4529, 0.7936, 0.0028], ["Ge", 0.7783, 0.4797, 0.013], ["Si", 0.313, 0.2941, 0.831], ["O", 0.9788, 0.3525, 0.8288], ["O", 0.3182, 0.3416, 0.5845], ["Ca", 0.8454, 0.443, 0.7049], ["Ca", 0.0493, 0.2623, 0.7722], ["N", 0.425, 0.4046, 0.4209], ["Ca", 0.5226, 0.5571, 0.6771], ["Ca", 0.043, 0.9475, 0.6155], ["N", 0.3121, 0.379, 0.663], ["Ca", 0.5898, 0.6008, 0.5118], ["O", 0.3893, 0.5103, 0.4919], ["Si", 0.6516, 0.3004, 0.4891], ["O", 0.6366, 0.0831, 0.5791], ["O", 0.9666, 0.0592, 0.6604], ["Ca", 0.5644, 0.3697, 0.8566], ["Si", 0.3951, 0.395, 0.6205], ["N", 0.983, 0.9013, 0.444], ["O", 0.8413, 0.914, 0.8157], ["Si", 0.9803, 0.7515, 0.6886], ["O", 0.9885, 0.4501, 0.7574], ["O", 0.2782, 0.2981, 0.4615], ["O", 0.7935, 0.7109, 0.9347], ["N", 0.6769, 0.1351, 0.6583], ["Ca", 0.8162, 0.739, 0.8594], ["N", 0.2271, 0.2827, 0.7253], ["Si", 0.6207, 0.2709, 0.655], ["N", 0.4084, 0.3314, 0.975], ["O", 0.5502, 0.5364, 0.8238], ["Si", 0.2452, 0.2422, 0.6762], ["Si", 0.5193, 0.6603, 0.8461], ["Si", 0.0116, 0.2381, 0.9187], ["O", 0.7184, 0.9513, 0.9521], ["O", 0.2138, 0.6905, 0.6038], ["O", 0.6607, 0.3886, 0.6772], ["Ca", 0.9313, 0.5563, 0.9285], ["Si", 0.105, 0.8083, 0.7609], ["O", 0.8818, 0.3833, 0.4236], ["O", 0.1396, 0.6513, 0.5299], ["Si", 0.3011, 0.4188, 0.7131], ["N", 0.2102, 0.5274, 0.7303], ["O", 0.9487, 0.5254, 0.5787], ["O", 0.2438, 0.0164, 0.9566], ["Si", 0.9523, 0.9927, 0.7993], ["Si", 0.1344, 0.7373, 0.5663], ["Si", 0.569, 0.8256, 0.7084], ["Ca", 0.2264, 0.6245, 0.4763], ["O", 0.2926, 0.7464, 0.9106], ["N", 0.9723, 0.6104, 0.7022], ["O", 0.0806, 0.7765, 0.6551], ["N", 0.4351, 0.9067, 0.6985], ["N", 0.6818, 0.9585, 0.5102], ["O", 0.9449, 0.23, 0.6058], ["O", 0.9193, 0.2771, 0.6852], ["Si", 0.9811, 0.1998, 0.6519], ["O", 0.0791, 0.6695, 0.7747], ["O", 0.8679, 0.5372, 0.8631], ["O", 0.3947, 0.7125, 0.8286], ["Ca", 0.6397, 0.9131, 0.7984], ["Si", 0.4879, 0.0984, 0.8331], ["O", 0.361, 0.3204, 0.8749], ["Ca", 0.3464, 0.1183, 0.7545], ["Si", 0.9679, 0.1705, 0.5606], ["Ca", 0.8691, 0.8644, 0.5052], ["O", 0.9288, 0.0758, 0.7618], ["O", 0.1104, 0.5903, 0.8918], ["Si", 0.7238, 0.071, 0.5392], ["O", 0.7058, 0.4318, 0.4969], ["Ca", 0.3367, 0.8898, 0.8541], ["O", 0.0181, 0.8425, 0.7247], ["N", 0.0862, 0.6973, 0.9599], ["O", 0.4729, 0.7231, 0.7344], ["O", 0.3015, 0.7063, 0.6792], ["Si", 0.7409, 0.7832, 0.6452], ["Si", 0.197, 0.0131, 0.5428], ["Si", 0.374, 0.9908, 0.6597], ["O", 0.6621, 0.9043, 0.7334], ["O", 0.8616, 0.8201, 0.6712], ["N", 0.215, 0.1819, 0.817], ["O", 0.4269, 0.0709, 0.8749], ["N", 0.6303, 0.7371, 0.674], ["N", 0.8858, 0.403, 0.9849], ["Si", 0.5998, 0.8766, 0.4803], ["O", 0.815, 0.6654, 0.534], ["Ca", 0.3285, 0.1821, 0.9207], ["Ca", 0.8252, 0.0264, 0.7053], ["O", 0.4609, 0.5208, 0.6177], ["Si", 0.4067, 0.662, 0.9274], ["Si", 0.2253, 0.7727, 0.6437], ["O", 0.5257, 0.9611, 0.4467], ["Ca", 0.0973, 0.5166, 0.8295], ["O", 0.4853, 0.739, 0.9593], ["O", 0.688, 0.2423, 0.4467], ["O", 0.7116, 0.9139, 0.6253], ["Si", 0.3986, 0.3835, 0.4708], ["Si", 0.1322, 0.1119, 0.8507], ["Ca", 0.7999, 0.0877, 0.8713], ["O", 0.1438, 0.0453, 0.4225], ["O", 0.6323, 0.0897, 0.8347], ["N", 0.3046, 0.5596, 0.9465], ["O", 0.9957, 0.2934, 0.5369], ["O", 0.2252, 0.8254, 0.4496], ["O", 0.1753, 0.8773, 0.5606], ["O", 0.0496, 0.5323, 0.4513], ["O", 0.4359, 0.4487, 0.7278], ["O", 0.3277, 0.0624, 0.5422], ["O", 0.4854, 0.008, 0.6282], ["Si", 0.8821, 0.6538, 0.5764], ["Si", 0.064, 0.5582, 0.7379], ["O", 0.1007, 0.0972, 0.5677], ["O", 0.9498, 0.3614, 0.9038], ["Si", 0.8221, 0.8509, 0.9399], ["O", 0.4978, 0.6209, 0.8935], ["O", 0.2721, 0.4197, 0.8111], ["O", 0.5953, 0.1514, 0.9809], ["O", 0.7879, 0.6876, 0.6121], ["Ca", 0.9105, 0.467, 0.514], ["N", 0.2596, 0.9165, 0.6386], ["O", 0.5127, 0.2897, 0.6235], ["O", 0.625, 0.761, 0.8437], ["O", 0.9913, 0.089, 0.8349], ["O", 0.0752, 0.9053, 0.7944], ["O", 0.6848, 0.207, 0.5229], ["O", 0.4485, 0.2342, 0.813], ["O", 0.9251, 0.8722, 0.9759], ["O", 0.1698, 0.9841, 0.8693], ["O", 0.2472, 0.821, 0.7476], ["O", 0.1258, 0.2372, 0.6477], ["Ca", 0.453, 0.1936, 0.5609], ["O", 0.9268, 0.1246, 0.9224], ["O", 0.0749, 0.2648, 0.9614], ["O", 0.4411, 0.9975, 0.8016], ["O", 0.5016, 0.3019, 0.4925], ["O", 0.6026, 0.598, 0.4222], ["N", 0.3322, 0.122, 0.6805], ["O", 0.7123, 0.7999, 0.4542], ["Ca", 0.3878, 0.5614, 0.7802], ["Ca", 0.1079, 0.3814, 0.5896], ["Si", 0.1277, 0.9386, 0.4574], ["Si", 0.3512, 0.7896, 0.7156], ["Si", 0.879, 0.3898, 0.8602], ["O", 0.1377, 0.9954, 0.4994], ["O", 0.5141, 0.772, 0.4952], ["O", 0.989, 0.7625, 0.5779], ["O", 0.7577, 0.3112, 0.8618], ["Ca", 0.0677, 0.9614, 0.9249], ["N", 0.8723, 0.0609, 0.548], ["Si", 0.186, 0.6464, 0.9271], ["O", 0.8801, 0.8952, 0.8991], ["O", 0.1263, 0.1995, 0.8912], ["Si", 0.6288, 0.0347, 0.6241]]}, "structure_after_r2scan": {"lattice_angstrom": [[11.106, 0.0, 0.0], [0.0, 11.106, 0.0], [0.0, 0.0, 34.251]], "sites_fractional": [["Si", 0.0109, 0.9839, 0.4063], ["Ge", 0.2893, 0.2939, 0.4081], ["Si", 0.9848, 0.4761, 0.4129], ["Ge", 0.2861, 0.8161, 0.4002], ["Si", 0.4642, 0.9487, 0.4038], ["Ge", 0.7631, 0.2821, 0.4052], ["Si", 0.5081, 0.502, 0.3977], ["Ge", 0.7014, 0.7186, 0.4066], ["Si", 0.1208, 0.3759, 0.3684], ["Ge", 0.3831, 0.1254, 0.3707], ["Si", 0.1206, 0.8764, 0.3588], ["Ge", 0.3688, 0.6326, 0.3659], ["Si", 0.6286, 0.379, 0.3589], ["Ge", 0.8793, 0.1226, 0.3705], ["Si", 0.6102, 0.865, 0.3623], ["Ge", 0.8792, 0.6238, 0.3716], ["Si", 0.0039, 0.2459, 0.3269], ["Ge", 0.2513, 0.0086, 0.3245], ["Si", 0.9984, 0.7435, 0.325], ["Ge", 0.2426, 0.5006, 0.326], ["Si", 0.5033, 0.2452, 0.3251], ["Ge", 0.7469, 0.9991, 0.3272], ["Si", 0.4955, 0.7439, 0.3223], ["Ge", 0.7563, 0.5084, 0.324], ["Si", 0.1223, 0.125, 0.2837], ["Ge", 0.3778, 0.375, 0.2837], ["Si", 0.1223, 0.625, 0.2837], ["Ge", 0.3778, 0.875, 0.2837], ["Si", 0.6223, 0.125, 0.2837], ["Ge", 0.8778, 0.375, 0.2837], ["Si", 0.6223, 0.625, 0.2837], ["Ge", 0.8778, 0.875, 0.2837], ["Si", 0.0027, 0.0, 0.2432], ["Ge", 0.2472, 0.25, 0.2432], ["Si", 0.0027, 0.5, 0.2432], ["Ge", 0.2472, 0.75, 0.2432], ["Si", 0.5027, 0.0, 0.2432], ["Ge", 0.7472, 0.25, 0.2432], ["Si", 0.5027, 0.5, 0.2432], ["Ge", 0.7472, 0.75, 0.2432], ["Si", 0.1223, 0.375, 0.2027], ["Ge", 0.3778, 0.125, 0.2027], ["Si", 0.1223, 0.875, 0.2027], ["Ge", 0.3778, 0.625, 0.2027], ["Si", 0.6223, 0.375, 0.2027], ["Ge", 0.8778, 0.125, 0.2027], ["Si", 0.6223, 0.875, 0.2027], ["Ge", 0.8778, 0.625, 0.2027], ["Si", 0.0027, 0.25, 0.1621], ["Ge", 0.2472, 0.0, 0.1621], ["Si", 0.0027, 0.75, 0.1621], ["Ge", 0.2472, 0.5, 0.1621], ["Si", 0.5027, 0.25, 0.1621], ["Ge", 0.7472, 0.0, 0.1621], ["Si", 0.5027, 0.75, 0.1621], ["Ge", 0.7472, 0.5, 0.1621], ["Si", 0.1223, 0.125, 0.1216], ["Ge", 0.3778, 0.375, 0.1216], ["Si", 0.1223, 0.625, 0.1216], ["Ge", 0.3778, 0.875, 0.1216], ["Si", 0.6223, 0.125, 0.1216], ["Ge", 0.8778, 0.375, 0.1216], ["Si", 0.6223, 0.625, 0.1216], ["Ge", 0.8778, 0.875, 0.1216], ["Si", 0.0018, 0.0015, 0.0784], ["Ge", 0.2457, 0.2491, 0.0801], ["Si", 0.0086, 0.5033, 0.0795], ["Ge", 0.2473, 0.7418, 0.081], ["Si", 0.5008, 0.0008, 0.0832], ["Ge", 0.7551, 0.2418, 0.0805], ["Si", 0.5045, 0.5013, 0.0823], ["Ge", 0.7431, 0.7551, 0.0797], ["Si", 0.1367, 0.384, 0.0375], ["Ge", 0.3747, 0.1161, 0.0422], ["Si", 0.127, 0.8716, 0.0408], ["Ge", 0.3801, 0.6166, 0.0395], ["Si", 0.617, 0.3662, 0.0444], ["Ge", 0.8802, 0.1279, 0.0327], ["Si", 0.6067, 0.8782, 0.0397], ["Ge", 0.8858, 0.6413, 0.0401], ["Si", 0.9879, 0.2932, 0.9986], ["Ge", 0.2876, 0.9538, 0.0012], ["Si", 0.0105, 0.7596, 0.996], ["Ge", 0.3127, 0.4523, 0.9915], ["Si", 0.5004, 0.2415, 0.0034], ["Ge", 0.7009, 0.0277, 0.9972], ["Si", 0.4483, 0.7882, 0.0027], ["Ge", 0.7791, 0.4708, 0.0147], ["Si", 0.2974, 0.2734, 0.8284], ["O", 0.9706, 0.3442, 0.8282], ["O", 0.2983, 0.3249, 0.5809], ["Ca", 0.829, 0.421, 0.6983], ["Ca", 0.0261, 0.2426, 0.7727], ["N", 0.4188, 0.4024, 0.4221], ["Ca", 0.5039, 0.5406, 0.6723], ["Ca", 0.9566, 0.9252, 0.6056], ["N", 0.2989, 0.3642, 0.6591], ["Ca", 0.5719, 0.5827, 0.5195], ["O", 0.3802, 0.4953, 0.4954], ["Si", 0.637, 0.2828, 0.4889], ["O", 0.6154, 0.0623, 0.5775], ["O", 0.9486, 0.0356, 0.6576], ["Ca", 0.5569, 0.338, 0.8517], ["Si", 0.3794, 0.3784, 0.6157], ["N", 0.982, 0.9014, 0.447], ["O", 0.8181, 0.9011, 0.8174], ["Si", 0.9578, 0.7342, 0.6864], ["O", 0.9609, 0.4235, 0.7516], ["O", 0.2668, 0.2933, 0.4607], ["O", 0.7849, 0.6995, 0.9363], ["N", 0.6605, 0.1178, 0.6555], ["Ca", 0.7982, 0.7236, 0.8616], ["N", 0.2207, 0.259, 0.7216], ["Si", 0.6021, 0.2519, 0.6505], ["N", 0.4037, 0.3234, 0.9761], ["O", 0.5332, 0.5135, 0.824], ["Si", 0.2323, 0.2265, 0.6711], ["Si", 0.5037, 0.6393, 0.8458], ["Si", 0.0011, 0.2231, 0.9181], ["O", 0.7114, 0.9408, 0.9532], ["O", 0.1837, 0.6776, 0.6037], ["O", 0.6411, 0.3709, 0.6723], ["Ca", 0.9238, 0.5442, 0.9294], ["Si", 0.0801, 0.7828, 0.7604], ["O", 0.8738, 0.385, 0.4256], ["O", 0.1192, 0.6363, 0.5292], ["Si", 0.2914, 0.3963, 0.7094], ["N", 0.1847, 0.4858, 0.7279], ["O", 0.9214, 0.5, 0.5785], ["O", 0.2366, 0.0068, 0.9559], ["Si", 0.9316, 0.9717, 0.7994], ["Si", 0.104, 0.7196, 0.5659], ["Si", 0.5393, 0.8116, 0.7074], ["Ca", 0.223, 0.6167, 0.4776], ["O", 0.2833, 0.7354, 0.9112], ["N", 0.9608, 0.5901, 0.6974], ["O", 0.0454, 0.7772, 0.6511], ["N", 0.4044, 0.8957, 0.7006], ["N", 0.6692, 0.9342, 0.5108], ["O", 0.924, 0.2137, 0.6051], ["O", 0.9015, 0.2485, 0.6848], ["Si", 0.9647, 0.1766, 0.6503], ["O", 0.0594, 0.6403, 0.7716], ["O", 0.8562, 0.5237, 0.8643], ["O", 0.3777, 0.689, 0.8282], ["Ca", 0.6224, 0.8942, 0.7977], ["Si", 0.4698, 0.0783, 0.8326], ["O", 0.349, 0.2998, 0.8719], ["Ca", 0.3325, 0.0913, 0.7544], ["Si", 0.9479, 0.1547, 0.56], ["Ca", 0.8552, 0.8448, 0.5026], ["O", 0.911, 0.0525, 0.7612], ["O", 0.1044, 0.5758, 0.8933], ["Si", 0.7069, 0.0493, 0.5387], ["O", 0.6857, 0.4142, 0.4991], ["Ca", 0.3207, 0.8684, 0.854], ["O", 0.9964, 0.8192, 0.7239], ["N", 0.0779, 0.6859, 0.9607], ["O", 0.4444, 0.7053, 0.732], ["O", 0.2572, 0.698, 0.6803], ["Si", 0.7146, 0.7645, 0.6446], ["Si", 0.1798, 0.9969, 0.5478], ["Si", 0.3577, 0.9731, 0.6584], ["O", 0.6359, 0.8861, 0.7325], ["O", 0.8298, 0.7948, 0.6736], ["N", 0.1981, 0.1615, 0.8151], ["O", 0.4069, 0.0521, 0.874], ["N", 0.5943, 0.7289, 0.6705], ["N", 0.8846, 0.3964, 0.9853], ["Si", 0.5906, 0.8559, 0.479], ["O", 0.781, 0.6369, 0.5346], ["Ca", 0.3169, 0.1717, 0.9204], ["Ca", 0.8078, 0.0111, 0.7041], ["O", 0.4475, 0.5029, 0.6121], ["Si", 0.3985, 0.6524, 0.9281], ["Si", 0.1915, 0.767, 0.6423], ["O", 0.5162, 0.9475, 0.4477], ["Ca", 0.0932, 0.5032, 0.8318], ["O", 0.4775, 0.7321, 0.9591], ["O", 0.6788, 0.2346, 0.4457], ["O", 0.707, 0.8966, 0.6223], ["Si", 0.3887, 0.3737, 0.4713], ["Si", 0.117, 0.0914, 0.8492], ["Ca", 0.7862, 0.0705, 0.8713], ["O", 0.144, 0.0396, 0.4239], ["O", 0.6142, 0.0769, 0.8351], ["N", 0.2983, 0.5506, 0.9482], ["O", 0.9719, 0.2754, 0.5352], ["O", 0.2227, 0.8197, 0.4506], ["O", 0.1279, 0.8638, 0.561], ["O", 0.0484, 0.5301, 0.4504], ["O", 0.4213, 0.4369, 0.7247], ["O", 0.3135, 0.0319, 0.5547], ["O", 0.477, 0.9741, 0.6301], ["Si", 0.8511, 0.626, 0.5761], ["Si", 0.0403, 0.532, 0.7348], ["O", 0.0803, 0.0866, 0.5684], ["O", 0.9427, 0.3483, 0.9033], ["Si", 0.8144, 0.8398, 0.941], ["O", 0.4873, 0.6105, 0.8938], ["O", 0.258, 0.3999, 0.8089], ["O", 0.5944, 0.1459, 0.9817], ["O", 0.7622, 0.6628, 0.6132], ["Ca", 0.8876, 0.4479, 0.5122], ["N", 0.2423, 0.9042, 0.6377], ["O", 0.4953, 0.271, 0.6186], ["O", 0.6094, 0.7394, 0.8415], ["O", 0.9753, 0.0716, 0.8334], ["O", 0.0455, 0.874, 0.7951], ["O", 0.6721, 0.1843, 0.5211], ["O", 0.4301, 0.2104, 0.8097], ["O", 0.9195, 0.8624, 0.9762], ["O", 0.152, 0.9623, 0.8673], ["O", 0.2233, 0.8016, 0.75], ["O", 0.1081, 0.2195, 0.646], ["Ca", 0.4358, 0.1757, 0.5574], ["O", 0.9128, 0.1125, 0.9224], ["O", 0.067, 0.2511, 0.9603], ["O", 0.426, 0.9746, 0.8016], ["O", 0.4869, 0.2812, 0.4915], ["O", 0.6025, 0.5922, 0.4202], ["N", 0.3323, 0.1162, 0.6744], ["O", 0.7092, 0.7928, 0.4523], ["Ca", 0.3764, 0.5407, 0.7792], ["Ca", 0.0882, 0.3622, 0.5871], ["Si", 0.1284, 0.9353, 0.4596], ["Si", 0.3213, 0.7752, 0.7154], ["Si", 0.8702, 0.3771, 0.8602], ["O", 0.1507, 0.9938, 0.5008], ["O", 0.5075, 0.7461, 0.4912], ["O", 0.9557, 0.7349, 0.5753], ["O", 0.7515, 0.2945, 0.861], ["Ca", 0.0585, 0.9501, 0.9248], ["N", 0.855, 0.0388, 0.5501], ["Si", 0.1786, 0.6346, 0.9285], ["O", 0.8703, 0.8817, 0.8996], ["O", 0.1133, 0.178, 0.8902], ["Si", 0.6145, 0.0134, 0.6224]]}, "definitions": "The barrier for holes is the channel's valence edge less the insulator's, and that for electrons is the insulator's conduction edge less the channel's. By our own rule, the glass's valence edge passes over one filled level for every 20 anions, which in oxides usually puts it 0.2 to 0.7 eV under the highest, and with nitrogen can put it further. Its conduction edge passes over up to as many empty levels that are spread over fewer than ten atoms.", "notes_on_the_results": {"why_null": "Most of this design's stacks have no gap, so charge can cross their interfaces and pin the line-up. The mean barriers are left null, as are those of each stack with no gap."}, "run_times": ["r²SCAN and HSE06 on the channel's crystal in our DFT code (8 atoms): 40 s on 16 vCPUs (AMD EPYC).", "melt, quench and vibrations of the glass with PET-MAD, 6 runs (118 atoms): 1,782 to 1,885 s each on 4 vCPUs (AMD EPYC).", "r²SCAN relaxation of the glass in our DFT code, 6 runs (118 atoms): 143 to 249 s each on 16 vCPUs (AMD EPYC, Intel Xeon).", "levels of the glass in our DFT code, once with HSE06 and twice with dielectric-dependent PBE0, 6 runs (118 atoms): 214 to 504 s each on 16 vCPUs (AMD EPYC, Intel Xeon).", "melt and quench of the insulator on the channel with PET-MAD, 10 runs (238 atoms): 566 to 3,839 s each on 16 vCPUs (AMD EPYC, Intel Xeon).", "r²SCAN relaxation of the stack in our DFT code, 10 runs (238 atoms): 177 to 350 s each on 16 vCPUs (AMD EPYC, Intel Xeon)."]}